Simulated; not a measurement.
{"material": "amorphous Pr₀.₇Al₀.₃O₁.₅ on 4H-SiC", "family": "amorphous insulators on GaN and silicon carbide", "design": {"channel": "4H-SiC", "host": "Pr", "guest": "Al", "share": 0.3, "nitrogen": 0}, "what": "one cell of amorphous Pr₀.₇Al₀.₃O₁.₅", "formula": "Al12Pr28O60", "method": "Quenched from the melt with the learned potential PET-MAD, which also gave the vibrations, and relaxed with its cell in r²SCAN (our DFT code). The gap with vibrations is from one snapshot, so its difference from the gap at rest is noisy. A gap is at Γ. It passes over one filled level for every 20 anions, and up to as many empty ones that are spread over fewer than ten atoms. The optical permittivity is from r²SCAN in VASP.", "check_against_measurements": {"summary": "Barriers for holes were compared with 18 photoemission values from three groups, mostly of simple oxides on GaN. A change of insulator within one group's values was 0.63 eV off, against 1.03 eV for predicting no change, but among the metal oxides alone it was hardly better than predicting no change. Barriers for electrons failed the same check (1.6 eV off, no better than no change), and oxynitrides, the interface's own dipole and the other properties are unchecked.", "properties": {"barrier for holes": {"bar": "missed, with an error in a change of 0.63 eV, where 0.5 was allowed and predicting no change gives 1.03", "least_change_taken_as_resolved": "0.65 eV"}}, "failed": {"barrier for electrons": "an error in a change of 1.63 eV, against a bar of 0.50 and 1.60 for predicting no change"}}, "known_limit": "Against 12 measured cases on GaN and SiC, ten of this method's conduction edges were within about 0.8 eV, as often high as low. MgO's was about 3 eV too low, and that of an oxide of Al and Ti 1.5 eV too high. So a change in the barrier for electrons between insulators was no better than predicting none. Where our DFT code holds a lanthanide's 4f shell in the core, it uses pslibrary's PAW files with an added f projector. That projector was set by agreement with VASP, so a repeat in VASP isn't wholly independent.", "caveats": ["The learned potential treated Pr as La. DFT has Pr with its 4f shell in the core, so the edges leave out any 4f levels.", "By our own rule, a cell is partly crystallised if its cations' strongest Bragg peak is over half a perfect crystal's. Glassy ones have 0.15 to 0.4 of it, and some lie between.", "The hybrid's gaps of these glasses can miss those of real films by about 2 eV either way. Silica's is 9.9 eV against a measured 8.9 (Afanas'ev and Stesmans, 2000), and MgO's barriers on GaN are 2.3 eV for holes and 0.1 for electrons, against a measured 1.2 and 2.8 (Supardan and colleagues, 2019)."], "quench_ps": 14.1, "partly_crystallised": false, "density_g_cm3": 5.645, "optical_permittivity_zz": 3.781, "gap_ev": {"r2scan": 3.725, "hse06": 4.666, "dielectric_dependent_pbe0": 5.529, "dielectric_dependent_pbe0_with_vibrations": 5.08}, "cations": {"Al": {"anions_around": 4.0, "median_bond_angstrom": 1.766}, "Pr": {"anions_around": 6.75, "median_bond_angstrom": 2.457}}, "largest_force_left_ev_angstrom": 0.057, "structure_from_learned_potential": {"lattice_angstrom": [[11.632, 0.0, 0.0], [0.0, 11.632, 0.0], [0.0, 0.0, 11.632]], "sites_fractional": [["O", 0.1744, 0.9935, 0.298], ["Al", 0.4066, 0.2229, 0.8889], ["Pr", 0.053, 0.6535, 0.7612], ["O", 0.4925, 0.4583, 0.2289], ["Al", 0.554, 0.8119, 0.5843], ["O", 0.5454, 0.5015, 0.4748], ["Pr", 0.1514, 0.4455, 0.5509], ["Al", 0.1661, 0.4668, 0.2812], ["O", 0.6302, 0.686, 0.354], ["Pr", 0.3565, 0.7548, 0.7642], ["Pr", 0.6926, 0.8821, 0.3133], ["O", 0.0476, 0.1777, 0.3323], ["O", 0.8047, 0.0538, 0.2754], ["O", 0.3398, 0.3145, 0.7888], ["O", 0.2543, 0.882, 0.0996], ["Pr", 0.4412, 0.6342, 0.3144], ["O", 0.9144, 0.0974, 0.8815], ["O", 0.0425, 0.663, 0.5248], ["Pr", 0.9379, 0.1254, 0.6802], ["O", 0.1923, 0.7608, 0.8761], ["O", 0.481, 0.1214, 0.7895], ["Pr", 0.8458, 0.4253, 0.6372], ["O", 0.0481, 0.4397, 0.7126], ["O", 0.488, 0.6176, 0.8341], ["O", 0.8637, 0.6422, 0.6998], ["O", 0.3929, 0.156, 0.2503], ["O", 0.0477, 0.0818, 0.084], ["O", 0.0273, 0.3015, 0.0054], ["O", 0.3854, 0.9117, 0.8933], ["Pr", 0.635, 0.0873, 0.6186], ["Pr", 0.1771, 0.6613, 0.0569], ["Pr", 0.8239, 0.9095, 0.9306], ["O", 0.0774, 0.5327, 0.1796], ["O", 0.2532, 0.3503, 0.2553], ["O", 0.5452, 0.8966, 0.7149], ["O", 0.2506, 0.1333, 0.4649], ["Pr", 0.2043, 0.1825, 0.1666], ["O", 0.2482, 0.5563, 0.3769], ["Pr", 0.9571, 0.63, 0.3352], ["Pr", 0.4606, 0.8337, 0.0715], ["O", 0.8528, 0.3137, 0.2887], ["O", 0.5781, 0.9243, 0.4847], ["O", 0.765, 0.2286, 0.6925], ["Pr", 0.4508, 0.4872, 0.6586], ["Al", 0.9499, 0.1713, 0.0097], ["O", 0.247, 0.5976, 0.661], ["Pr", 0.8777, 0.8073, 0.5766], ["Pr", 0.1617, 0.3848, 0.8817], ["Al", 0.7454, 0.7045, 0.0941], ["O", 0.7946, 0.7038, 0.9506], ["Pr", 0.5355, 0.1339, 0.115], ["Pr", 0.9079, 0.4735, 0.0341], ["O", 0.258, 0.8895, 0.6175], ["Pr", 0.4053, 0.0074, 0.3864], ["O", 0.8308, 0.4397, 0.8477], ["O", 0.6384, 0.2422, 0.2405], ["Pr", 0.1599, 0.9574, 0.9316], ["Pr", 0.7022, 0.3007, 0.8824], ["O", 0.6922, 0.4433, 0.0451], ["O", 0.0505, 0.0001, 0.5236], ["O", 0.3322, 0.358, 0.5504], ["O", 0.957, 0.2853, 0.5339], ["Pr", 0.6912, 0.4526, 0.2464], ["Al", 0.1268, 0.9527, 0.6486], ["O", 0.2809, 0.491, 0.9832], ["O", 0.4851, 0.1583, 0.5087], ["Al", 0.5086, 0.9783, 0.8401], ["O", 0.4332, 0.7234, 0.5638], ["Pr", 0.4234, 0.3197, 0.3696], ["Al", 0.6614, 0.6044, 0.4778], ["Pr", 0.4722, 0.5067, 0.0255], ["Al", 0.1218, 0.0776, 0.4151], ["Al", 0.2186, 0.8601, 0.2426], ["Pr", 0.2263, 0.7314, 0.4935], ["O", 0.5239, 0.9562, 0.2188], ["O", 0.8754, 0.8152, 0.3738], ["O", 0.9945, 0.8711, 0.0099], ["O", 0.099, 0.7709, 0.255], ["Al", 0.7842, 0.1934, 0.2249], ["O", 0.6667, 0.709, 0.5927], ["O", 0.5154, 0.2883, 0.9682], ["Pr", 0.3211, 0.1713, 0.6412], ["O", 0.1502, 0.0774, 0.7335], ["O", 0.8126, 0.1958, 0.073], ["O", 0.3684, 0.6626, 0.1264], ["O", 0.793, 0.5333, 0.4566], ["Al", 0.9699, 0.296, 0.3826], ["O", 0.3324, 0.8177, 0.3319], ["O", 0.6293, 0.4352, 0.7289], ["O", 0.3142, 0.1583, 0.9892], ["O", 0.0528, 0.5555, 0.9328], ["Pr", 0.9646, 0.9351, 0.2068], ["O", 0.023, 0.8666, 0.718], ["O", 0.6093, 0.981, 0.952], ["Pr", 0.6978, 0.6114, 0.8067], ["O", 0.7813, 0.8506, 0.1278], ["O", 0.5965, 0.6841, 0.1025], ["O", 0.0506, 0.4261, 0.3755], ["O", 0.8017, 0.9832, 0.6444], ["O", 0.8248, 0.6053, 0.1789]]}, "structure_after_r2scan": {"lattice_angstrom": [[11.686, -0.076, -0.022], [-0.076, 11.323, 0.226], [-0.022, 0.226, 11.63]], "sites_fractional": [["O", 0.1791, 0.9961, 0.2958], ["Al", 0.3965, 0.2255, 0.8864], ["Pr", 0.0564, 0.6521, 0.7587], ["O", 0.4917, 0.4533, 0.2314], ["Al", 0.5554, 0.8112, 0.5875], ["O", 0.5401, 0.4995, 0.475], ["Pr", 0.1454, 0.4458, 0.5563], ["Al", 0.1674, 0.4727, 0.2816], ["O", 0.6348, 0.6868, 0.3541], ["Pr", 0.3551, 0.7572, 0.7663], ["Pr", 0.6962, 0.8878, 0.3172], ["O", 0.0531, 0.1833, 0.3277], ["O", 0.82, 0.0527, 0.2716], ["O", 0.3388, 0.3236, 0.7819], ["O", 0.2525, 0.8861, 0.0993], ["Pr", 0.4461, 0.6339, 0.311], ["O", 0.9373, 0.0929, 0.8792], ["O", 0.0468, 0.6495, 0.5259], ["Pr", 0.9377, 0.1164, 0.6735], ["O", 0.188, 0.7711, 0.8692], ["O", 0.4777, 0.1276, 0.7885], ["Pr", 0.8476, 0.4211, 0.6456], ["O", 0.0436, 0.4265, 0.7198], ["O", 0.4913, 0.6177, 0.832], ["O", 0.8652, 0.6354, 0.6986], ["O", 0.3951, 0.1605, 0.242], ["O", 0.046, 0.0751, 0.0873], ["O", 0.0375, 0.3013, 0.0174], ["O", 0.391, 0.9113, 0.8964], ["Pr", 0.6326, 0.089, 0.62], ["Pr", 0.1732, 0.6665, 0.0512], ["Pr", 0.8229, 0.9139, 0.9422], ["O", 0.0733, 0.5385, 0.1818], ["O", 0.2475, 0.3543, 0.2467], ["O", 0.5459, 0.901, 0.7157], ["O", 0.257, 0.1367, 0.4585], ["Pr", 0.2021, 0.183, 0.162], ["O", 0.2592, 0.5519, 0.3785], ["Pr", 0.9537, 0.6218, 0.3368], ["Pr", 0.456, 0.8392, 0.0763], ["O", 0.8657, 0.3231, 0.2739], ["O", 0.5785, 0.9269, 0.4835], ["O", 0.7662, 0.2226, 0.7022], ["Pr", 0.4461, 0.4896, 0.66], ["Al", 0.9572, 0.1707, 0.0068], ["O", 0.2444, 0.5977, 0.6673], ["Pr", 0.8776, 0.8024, 0.5744], ["Pr", 0.1643, 0.3842, 0.8838], ["Al", 0.7375, 0.7033, 0.0975], ["O", 0.7762, 0.7139, 0.9509], ["Pr", 0.5464, 0.1424, 0.1215], ["Pr", 0.9083, 0.4653, 0.041], ["O", 0.2596, 0.8874, 0.6122], ["Pr", 0.4088, 0.0102, 0.3847], ["O", 0.8272, 0.4381, 0.8545], ["O", 0.6564, 0.2383, 0.2434], ["Pr", 0.1515, 0.9678, 0.9301], ["Pr", 0.6911, 0.2991, 0.8832], ["O", 0.6844, 0.4434, 0.0439], ["O", 0.0528, 0.0002, 0.5191], ["O", 0.3226, 0.3598, 0.5524], ["O", 0.9538, 0.2809, 0.5312], ["Pr", 0.6883, 0.4502, 0.2492], ["Al", 0.129, 0.949, 0.6439], ["O", 0.2805, 0.5058, 0.9733], ["O", 0.484, 0.1618, 0.5081], ["Al", 0.5122, 0.9819, 0.8418], ["O", 0.4339, 0.7194, 0.5718], ["Pr", 0.4053, 0.3232, 0.3727], ["Al", 0.6604, 0.6, 0.4797], ["Pr", 0.4701, 0.5118, 0.0286], ["Al", 0.1277, 0.08, 0.4109], ["Al", 0.2222, 0.8599, 0.2437], ["Pr", 0.2297, 0.7279, 0.491], ["O", 0.5281, 0.9571, 0.2201], ["O", 0.8758, 0.8085, 0.3743], ["O", 0.9971, 0.8568, 0.0177], ["O", 0.1048, 0.7671, 0.2708], ["Al", 0.7995, 0.1952, 0.2174], ["O", 0.6672, 0.7058, 0.5941], ["O", 0.5009, 0.287, 0.9732], ["Pr", 0.3228, 0.1709, 0.641], ["O", 0.1532, 0.0745, 0.7269], ["O", 0.8182, 0.1994, 0.0624], ["O", 0.3622, 0.6633, 0.1282], ["O", 0.7901, 0.5254, 0.4604], ["Al", 0.9729, 0.2977, 0.38], ["O", 0.3377, 0.818, 0.3323], ["O", 0.6261, 0.4299, 0.7307], ["O", 0.2806, 0.1665, 0.9681], ["O", 0.0479, 0.555, 0.9334], ["Pr", 0.9691, 0.9226, 0.2093], ["O", 0.0191, 0.8636, 0.7103], ["O", 0.6136, 0.9948, 0.9521], ["Pr", 0.6988, 0.6074, 0.8075], ["O", 0.7786, 0.8508, 0.1332], ["O", 0.5889, 0.6823, 0.1111], ["O", 0.0544, 0.4306, 0.3795], ["O", 0.7988, 0.9792, 0.6319], ["O", 0.8221, 0.6005, 0.1779]]}, "run_times": ["r²SCAN and HSE06 on the channel's crystal in our DFT code (8 atoms): 8 s on 16 vCPUs (Intel Xeon).", "melt, quench and vibrations of the glass with PET-MAD, 6 runs (100 atoms): 1,704 to 2,248 s each on 4 vCPUs (AMD EPYC).", "r²SCAN relaxation of the glass in our DFT code, 6 runs (100 atoms): 174 to 504 s each on 16 vCPUs (AMD EPYC).", "levels of the glass in our DFT code, once with HSE06 and twice with dielectric-dependent PBE0, 6 runs (100 atoms): 369 to 970 s each on 16 vCPUs (AMD EPYC, Intel Xeon).", "melt and quench of the insulator on the channel with PET-MAD, 10 runs (280 atoms): 522 to 3,411 s each on 16 vCPUs (AMD EPYC, Intel Xeon).", "r²SCAN relaxation of the stack in our DFT code, 10 runs (376 atoms): 216 to 668 s each on 16 vCPUs (AMD EPYC, Intel Xeon)."]}